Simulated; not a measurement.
{"formula": "Sr3Ga2Si3", "space_group": "Cmcm", "property": "relaxed structure and formation energy", "method": {"name": "r²SCAN", "program": "dft", "known_error": "On alloys and other crystals with few anions or none in our tests, it missed measured formation enthalpies by 0.05 eV per atom and volumes by 1.5% on average. Its competing phases and elements may have used any of our builds. Put on one zero, their energies agreed within 0.13 meV per atom in nine of ten, but about one magnetic run in fifty ended in another state."}, "notes": ["The hull is built from a list of measured and predicted phases of these elements, in the same method. Most of those were relaxed by a learned potential and then loosely by DFT, which in a few left the potential's cell as it was.", "The states at the Fermi level are averaged over about 0.1 eV.", "A label such as Sr1 counts that element's sites, in the structure's order.", "The formation energy is relative to fcc Sr (ferromagnetic in r²SCAN, unlike the real metal; the moments lower that metal by about 8 meV per Sr atom), α-Ga and diamond Si.", "Our list of phases has no other structure of this formula, so none was compared."], "structure": {"cell": {"a": 4.265, "b": 11.764, "c": 15.948}, "sites": [["Sr", "4c", 0, 0.0297, 0.25], ["Sr", "8f", 0, 0.339, 0.0941], ["Ga", "8f", 0, 0.3715, 0.6178], ["Si", "4c", 0, 0.7456, 0.25], ["Si", "8f", 0, 0.0682, 0.053]], "relaxed_in": "r²SCAN", "before_relaxation": {"source": "a calculated one from the Alexandria database", "space_group": "Cmcm", "cell": {"a": 4.297, "b": 11.79, "c": 15.997}, "sites": [["Sr", "4c", 0, 0.0313, 0.25], ["Sr", "8f", 0, 0.3405, 0.0942], ["Ga", "8f", 0, 0.3699, 0.6179], ["Si", "4c", 0, 0.7495, 0.25], ["Si", "8f", 0, 0.0695, 0.0523]]}}, "values": {"formation_energy_eV_per_atom": -0.46, "energy_above_hull_meV_per_atom": 91, "cohesive_energy_eV_per_atom": 3.59, "band_gap_eV": 0.0, "states_at_fermi_level_per_eV_per_atom": 0.44, "unenhanced_sommerfeld_coefficient_mJ_per_K2_per_mol_of_atoms": 1.05, "density_g_per_cm3": 4.04, "volume_Å3_per_atom": 25.0, "magnetic_order": "none", "dimensions_of_bonding": 3, "is_polar": false, "nearest_neighbours_Å": {"Si–Si": 2.33, "Ga–Si": 2.47, "Sr–Si": 3.17}, "neighbours": {"Sr1": "5 Si (2 at 3.17, 2 at 3.32 and 1 at 3.34 Å), 4 Ga at 3.22 Å and 4 Sr at 3.97 Å", "Sr2": "7 Si at 3.25 to 3.50 Å, 4 Ga (2 at 3.29, 1 at 3.40 and 1 at 3.43 Å) and 2 Sr at 3.97 Å", "Ga": "3 Si (2 at 2.47 and 1 at 2.52 Å) and 6 Sr at 3.22 to 3.43 Å", "Si1": "2 Ga at 2.52 Å (114° apart) and 7 Sr (2 at 3.32, 1 at 3.34 and 4 at 3.46 Å)", "Si2": "1 Si at 2.33 Å, 2 Ga at 2.47 Å and 6 Sr at 3.17 to 3.50 Å"}, "lowest_mixture_of_other_formulas": [{"formula": "SrGaSi", "space_group": "P-6m2", "share_of_atoms": 0.75, "formation_energy_eV_per_atom": -0.552, "structure_is_from": "the Materials Project"}, {"formula": "SrSi", "space_group": "Cmcm", "share_of_atoms": 0.25, "formation_energy_eV_per_atom": -0.547, "structure_is_from": "the Materials Project"}], "energy_above_that_mixture_meV_per_atom": 91}, "notes_on_the_results": {"notes": ["DFT reaches this structure both by itself and after a learned potential has taken the relaxation's first steps. No distortion of lower symmetry was looked for, except any that an order of spins or orbitals brings, so the crystal may be unstable against one.", "No moments survive from a start with parallel spins."]}, "run_times": {"relaxation_and_ground_state": ["The learned potential PET-MAD, first guess at the structure, which DFT may not use (16 atoms): 10 s on 4 vCPUs (Intel Xeon).", "r²SCAN single point, 3 runs (16 atoms): from 16 s (96 k-points, light settings) to 27 s (24 k-points, spin-polarised) on 4 vCPUs (Intel Xeon), summing to 68 s.", "r²SCAN single point, 2 runs (16 atoms): 9 s (96 k-points, spin-polarised, light settings) and 13 s (288 k-points) on 16 vCPUs (AMD EPYC).", "r²SCAN relaxation, 2 runs (16 atoms): 7 s (40 k-points, 5 steps) and 23 s (120 k-points, 8 steps) on 16 vCPUs.", "r²SCAN single point with band energies (16 atoms, 120 k-points, bands at 130 k-points): 23 s on 16 vCPUs (AMD EPYC).", "Together these used 25 vCPU-minutes."]}}